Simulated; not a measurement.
{"formula": "Cr2Pd9Zn", "space_group": "P4/mmm", "property": "orbital make-up of the electronic states", "method": {"name": "r²SCAN, with Löwdin's projections of the states", "program": "our DFT code", "known_error": "In our tests on 61 crystals, our DFT code and VASP agreed within 0.05 eV on a centre and 1 point on a share nine times in ten, but another choice of orbitals often changes a share by 10 to 60% of itself, and typically moves a centre by 0.1 eV, or by 0.3 for an early metal's d and 0.7 for a metal's p."}, "notes": ["Our DFT code projects the states on free atoms' orbitals, made orthogonal by Löwdin's method, and our own script averages over energy, so counts and shares are approximate.", "A shell's centre is the mean energy of the middle 80% of its filled states, over all its element's atoms, and its marks are the means around their 10% and 90% points. Its count includes its share of the bonds, so a formally empty shell has one too.", "In our tests against measurement (in arXiv:1505.05245 and arXiv:2007.11150), r²SCAN put the d states of Zn and Cd 1.6 to 3.2 eV too high.", "Energies are from the Fermi level, and states are counted down to −12 eV, or −17 for Cr 3d and Zn 3d. A shell may have gaps between its marks, so its centre is a mean and needn't be a level. Weight in a distant band can pull a mark far out, and the centre too.", "Densities of states are of both spins, and are converged to about 5%, except beside narrow peaks and in dips. Those at the Fermi level are averaged over about 0.1 eV, so beside a steep edge they take in its tail.", "The rest of the states lies in shells that aren't named, such as most elements' outer s, or in no orbital, as between the atoms. Most metals' empty p shells aren't projected on, so their neighbours' counts and shares take in part of that weight.", "The remaining notes are on the crystal's structure and ground state.", "r²SCAN puts the magnetic metals Cr, Fe and Co too low in energy beside many of their compounds, so one that has been made can seem unstable, most of all where that element is among its competing phases.", "r²SCAN can give a metal moments that are too large, or that the real one lacks, and can choose the wrong order."], "structure": {"cell": {"a": 3.885, "c": 11.661}, "sites": [["Cr", "2g", 0, 0, 0.3318], ["Pd", "1c", 0.5, 0.5, 0], ["Pd", "2e", 0, 0.5, 0.5], ["Pd", "2h", 0.5, 0.5, 0.3332], ["Pd", "4i", 0, 0.5, 0.1659], ["Zn", "1a", 0, 0, 0]], "relaxed_in": "r²SCAN", "starting_structure": "a calculated one from the Alexandria database"}, "values": {"filled_shells": {"Cr 3d": {"electrons_per_atom": 4.8, "centre_eV": -1.82, "lower_mark_eV": -4.3, "upper_mark_eV": -0.3}, "Pd 4d": {"electrons_per_atom": 9.4, "centre_eV": -2.74, "lower_mark_eV": -4.6, "upper_mark_eV": -0.7}, "Zn 3d": {"electrons_per_atom": 10.0, "centre_eV": -6.97, "lower_mark_eV": -7.1, "upper_mark_eV": -6.4}}, "states_at_the_fermi_level_per_eV_per_atom": 1.18, "mean_states_per_eV_per_atom_in_ranges_from_the_fermi_level": {"−1.5 to 0 eV": 1.4, "−0.3 to 0 eV": 1.42, "0 to 0.3 eV": 0.77, "0 to 1.5 eV": 0.41}, "shares_at_the_fermi_level_percent": {"Pd 4d": 71, "Cr 3d": 21, "the rest": 8}, "states_at_the_fermi_level_per_eV_per_atom_of_its_element": {"Cr 3d": 1.5, "Pd 4d": 1.12, "Zn 3d": 0.009}}, "ground_state": {"method": "r²SCAN", "program": "our DFT code", "energy_above_hull_meV_per_atom": 11, "magnetic_order": "antiferromagnetic"}, "notes_on_the_results": {"notes": ["Within 1.5 eV of the Fermi level the density of states, per eV and atom and averaged over about 0.1 eV, is highest (2.05) at the lower end of that range. Within 1.5 eV of the Fermi level it is lowest (0.18) at the upper end of that range."]}, "run_times": {"this_property": ["Our DFT code, r²SCAN single point with density of states (24 atoms, 7×7×7 k-mesh, 12×12×12 k-mesh for the density of states, spin-polarised): 2.4 min on 16 vCPUs (AMD EPYC)."]}}